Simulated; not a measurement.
{"formula": "ZnS", "space_group": "P3m1", "property": "band gap", "method": {"name": "HSE06, without phonons or spin–orbit coupling, but for the values that name the coupling", "program": "dft", "known_error": "In our tests on 150 semiconductors to which it gave 1 to 4 eV, HSE06 missed the measured gap by 0.3 eV on average, and was up to about 1 eV too narrow in ionic ones."}, "values": {"band_gap_eV": 3.38, "gap_type": "direct", "valence_top_at": "Γ", "conduction_bottom_at": "Γ", "least_direct_gap_eV": 3.38, "band_gap_with_spin_orbit_eV": 3.36}, "measured": ["Measured on ZnS (β, F-43m): band gap 3.54 eV (300 K).", "Measured on ZnS (zincblende, F-43m): band gap 3.66 eV (300 K).", "Measured on ZnS (phase not stated): band gap 3.7 eV (298 K).", "Measured on ZnS (zincblende, F-43m): band gap 3.8 eV (direct).", "Measured on ZnS (phase not stated): band gap 3.6 eV (bulk).", "Measured on ZnS (sphalerite, F-43m): band gap 3.7 eV (0 K)."], "structure": {"cell": {"a": 3.811, "c": 68.465}, "sites": [["Zn", "1a", 0, 0, 0], ["Zn", "1a", 0, 0, 0.091], ["Zn", "1a", 0, 0, 0.182], ["Zn", "1a", 0, 0, 0.3183], ["Zn", "1a", 0, 0, 0.4547], ["Zn", "1a", 0, 0, 0.591], ["Zn", "1a", 0, 0, 0.7274], ["Zn", "1a", 0, 0, 0.8637], ["Zn", "1b", "1/3", "2/3", 0.0455], ["Zn", "1b", "1/3", "2/3", 0.2275], ["Zn", "1b", "1/3", "2/3", 0.3638], ["Zn", "1b", "1/3", "2/3", 0.5001], ["Zn", "1b", "1/3", "2/3", 0.6365], ["Zn", "1b", "1/3", "2/3", 0.7728], ["Zn", "1b", "1/3", "2/3", 0.9091], ["Zn", "1c", "2/3", "1/3", 0.1365], ["Zn", "1c", "2/3", "1/3", 0.2729], ["Zn", "1c", "2/3", "1/3", 0.4092], ["Zn", "1c", "2/3", "1/3", 0.5456], ["Zn", "1c", "2/3", "1/3", 0.6819], ["Zn", "1c", "2/3", "1/3", 0.8182], ["Zn", "1c", "2/3", "1/3", 0.9546], ["S", "1a", 0, 0, 0.0569], ["S", "1a", 0, 0, 0.1479], ["S", "1a", 0, 0, 0.2843], ["S", "1a", 0, 0, 0.4206], ["S", "1a", 0, 0, 0.5569], ["S", "1a", 0, 0, 0.6933], ["S", "1a", 0, 0, 0.8296], ["S", "1a", 0, 0, 0.9659], ["S", "1b", "1/3", "2/3", 0.0114], ["S", "1b", "1/3", "2/3", 0.1934], ["S", "1b", "1/3", "2/3", 0.3297], ["S", "1b", "1/3", "2/3", 0.466], ["S", "1b", "1/3", "2/3", 0.6024], ["S", "1b", "1/3", "2/3", 0.7387], ["S", "1b", "1/3", "2/3", 0.875], ["S", "1c", "2/3", "1/3", 0.1024], ["S", "1c", "2/3", "1/3", 0.2388], ["S", "1c", "2/3", "1/3", 0.3751], ["S", "1c", "2/3", "1/3", 0.5115], ["S", "1c", "2/3", "1/3", 0.6478], ["S", "1c", "2/3", "1/3", 0.7842], ["S", "1c", "2/3", "1/3", 0.9205]], "relaxed_in": "r²SCAN", "starting_structure": "a calculated one from the Materials Project"}, "ground_state": {"method": "r²SCAN", "program": "dft", "energy_above_hull_meV_per_atom": 0, "band_gap_eV": 2.71, "magnetic_order": "none"}, "notes_on_the_results": {"notes": ["The gap with spin–orbit coupling is HSE06's, less the 0.02 eV that the coupling takes from the gap in r²SCAN on this structure."]}, "run_times": {"this_property": ["HSE06 single point with band energies (44 atoms, 25 k-points, bands at 1 k-point): 71 s on 32 vCPUs (Intel Xeon).", "r²SCAN+SOC single point with band energies (44 atoms, 36 k-points, with a search for the band edges over many further k-points): 3.1 min on 16 vCPUs (AMD EPYC).", "Together these used 87 vCPU-minutes.", "Of these, the runs added for a study of the band edges with spin–orbit coupling (methods run: r²SCAN+SOC) used 50 vCPU-minutes.", "A calculation may also rest on runs that weren't added for it."]}}